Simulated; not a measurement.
{"formula": "Sr2SiSe2S2", "space_group": "P2_1/m", "property": "Seebeck coefficient against doping and temperature", "of": {"carriers": "electrons"}, "method": {"name": "Boltzmann equation at a constant relaxation time, on HSE06's bands with spin–orbit coupling, as our own script fitted them to its levels and r²SCAN's", "program": "The DFT code and BoltzTraP2 26.3.1", "known_error": "In our only tests with gaps over 1 eV in r²SCAN, on three oxides and TiCoSb, whose gaps reach 2.2 eV, it fell short of all 14 measured coefficients, typically by a third."}, "notes": ["BoltzTraP2 interpolated the bands from 356 k-points that symmetry leaves distinct, and misses further points near the edges by about 1 meV.", "Each mass is that of one parabolic band with as many electrons and the same conductivity or Seebeck coefficient.", "The values without an axis are for grains of all orientations side by side. In so low a symmetry the axes are the conductivity's principal ones, which are found anew at each doping and temperature.", "While one sign of carrier conducts, the coefficient depends on how the relaxation time changes with energy, and not on its length. The second set of values has scattering in proportion to the density of states, which in doped crystals missed measurements by more, nearly always falling short, and sometimes had the wrong sign.", "Doping only moves the Fermi level in the static crystal's bands, which is crude at 10²¹ per cm³. Phonon drag and polarons are left out, and whether the crystal can be so doped or so heated isn't calculated.", "The remaining notes are on the crystal's structure and ground state.", "The gap in r²SCAN+rVV10 is typically 20 to 30% too narrow, by our tests."], "caution": "Some of these results are doubtful; see the notes after them.", "structure": {"cell": {"a": 6.773, "b": 6.647, "c": 8.355, "beta": 108.03}, "sites": [["Sr", "2e", 0.219, 0.25, 0.0514], ["Sr", "2e", 0.2517, 0.25, 0.5631], ["Si", "2e", 0.7838, 0.25, 0.2013], ["Se", "2e", 0.591, 0.25, 0.3802], ["Se", "2e", 0.6127, 0.25, 0.9221], ["S", "4f", 0.0112, 0.5011, 0.7425]], "relaxed_in": "r²SCAN+rVV10", "starting_structure": "a guess, made by putting other elements into another crystal's structure, and relaxing or resizing it with learned potentials"}, "values": {"net_doping_per_cm3": [1e+18, 1e+19, 1e+20, 1e+21], "seebeck_coefficient_microvolt_per_K": {"300 K": [-471, -276, -111, -38], "600 K": [-570, -373, -190, -72], "900 K": [-634, -436, -246, -101]}, "seebeck_coefficient_with_scattering_by_density_of_states_microvolt_per_K": {"300 K": [-416, -224, -72, -8], "600 K": [-508, -312, -132, -24], "900 K": [-562, -365, -177, -42]}, "seebeck_coefficient_by_axis_microvolt_per_K": {"best conducting": {"300 K": [-473, -279, -114, -36], "600 K": [-573, -376, -192, -70], "900 K": [-636, -438, -248, -99]}, "second": {"300 K": [-469, -275, -110, -35], "600 K": [-567, -370, -186, -72], "900 K": [-629, -432, -242, -103]}, "third": {"300 K": [-459, -265, -100, -53], "600 K": [-556, -360, -179, -87], "900 K": [-628, -431, -244, -114]}}, "conductivity_over_relaxation_time_1e18_per_ohm_m_s": {"300 K": [0.043, 0.43, 4.2, 37], "600 K": [0.042, 0.42, 4.1, 36], "900 K": [0.04, 0.4, 3.9, 35]}, "conductivity_over_relaxation_time_by_axis_1e18_per_ohm_m_s": {"best conducting": {"300 K": [0.089, 0.89, 8.9, 80], "600 K": [0.088, 0.88, 8.7, 78], "900 K": [0.085, 0.85, 8.4, 75]}, "second": {"300 K": [0.024, 0.24, 2.3, 18], "600 K": [0.023, 0.22, 2.2, 18], "900 K": [0.021, 0.21, 2.1, 18]}, "third": {"300 K": [0.018, 0.18, 1.6, 12], "600 K": [0.015, 0.15, 1.4, 13], "900 K": [0.014, 0.14, 1.4, 12]}}, "fermi_level_above_the_conduction_band_bottom_eV": {"300 K": [-0.08, -0.01, 0.09, 0.35], "600 K": [-0.21, -0.09, 0.06, 0.34], "900 K": [-0.37, -0.19, 0.01, 0.32]}, "conductivity_mass_in_electron_masses": {"300 K": [0.65, 0.65, 0.67, 0.76], "600 K": [0.67, 0.67, 0.69, 0.78], "900 K": [0.7, 0.7, 0.71, 0.81]}, "seebeck_mass_in_electron_masses": {"300 K": [0.84, 0.84, 0.88, 1.3], "600 K": [0.91, 0.91, 0.94, 1.2], "900 K": [0.99, 0.99, 1.0, 1.2]}, "highest_power_factor_over_relaxation_time_1e10_W_per_m_K2_s": {"300 K": 5.3, "600 K": 19, "900 K": 36}, "doping_at_that_power_factor_per_cm3": {"300 K": 1e+21, "600 K": 1e+21, "900 K": 8e+20}, "seebeck_coefficient_at_that_power_factor_microvolt_per_K": {"300 K": -38, "600 K": -73, "900 K": -111}, "with_a_coefficient_of_at_least_100_microvolt_per_K": {"highest_power_factor_over_relaxation_time_1e10_W_per_m_K2_s": {"300 K": 5.2, "600 K": 18}, "doping_at_that_power_factor_per_cm3": {"300 K": 9e+19, "600 K": 5e+20}, "seebeck_coefficient_at_that_power_factor_microvolt_per_K": {"300 K": -120, "600 K": -100}}, "gap_of_these_bands_eV": 3.2}, "ground_state": {"method": "r²SCAN+rVV10", "program": "dft", "energy_above_hull_meV_per_atom": 0, "magnetic_order": "none"}, "notes_on_the_results": {"notes": ["The bands are r²SCAN's, corrected by a fit to HSE06's own levels at 36 k-points. Near the edges the fit misses a point that is left out of it by about 2 meV, on average.", "The bands have a gap of 3.20 eV, against a gap of 2.72 eV in r²SCAN with spin–orbit coupling.", "Within 0.3 eV of their bottom, the conduction bands have minima at the zone-boundary point k = (0.5, 0, 0) (one valley). Here k is in the reciprocal axes of the conventional cell. Valleys with a barrier of under 15 meV between them count as one.", "The highest power factor is sought among the dopings of 10¹⁷ to 10²¹ per cm³ that give the coefficient the carriers' own sign, and leave the Fermi level within 0.5 eV of the gap. At 300 K it is still rising at one of those limits. At 300 and 600 K its coefficient is under 100 μV/K in size, so the carriers' own conduction of heat would leave a poor thermoelectric."]}, "run_times": {"this_property": ["r²SCAN single point (14 atoms, 24 k-points): 11 s on 4 vCPUs (AMD EPYC).", "r²SCAN single point (14 atoms, 120 k-points): 9 s on 16 vCPUs (AMD EPYC).", "r²SCAN single point with band energies (14 atoms, 24 k-points, bands at 76 k-points): 13 s on 16 vCPUs (AMD EPYC).", "r²SCAN single point with band energies (14 atoms, 24 k-points, bands at 23 k-points): 16 s on 4 vCPUs (AMD EPYC).", "r²SCAN+SOC single point with band energies, 7 runs (14 atoms, 24 k-points): from 13 s (bands at 6 k-points) to 60 s (bands at 92 k-points) on 16 vCPUs (AMD EPYC), summing to 4.4 min.", "Gaussian-process model of a hybrid's correction to the bands, 3 runs: 1 to 2 s each on 4 vCPUs (AMD EPYC), summing to 5 s.", "HSE06+SOC single point with band energies, 2 runs (14 atoms, 12 k-points, light settings): 1.9 min (bands at 12 k-points) and 2.8 min (bands at 18 k-points) on 16 vCPUs (AMD EPYC).", "BoltzTraP2, band interpolation and Boltzmann transport (14 atoms, 10 bands, 356 irreducible k-points): 5 s on 4 vCPUs (AMD EPYC).", "BoltzTraP2, band interpolation and search for valleys (14 atoms, 10 bands, 356 irreducible k-points): 3 s on 4 vCPUs (AMD EPYC).", "Together these used 2.6 vCPU-hours."]}}